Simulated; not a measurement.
{"formula": "RhPd4In5", "space_group": "P4/mmm", "property": "magnetic ground state among collinear orders", "method": {"name": "r²SCAN", "program": "dft", "known_error": "On metals with no moment on V to Ni or in an f shell in our tests, it told rightly whether a magnet has a net moment or is an antiferromagnet in 4 of 7, gave moments to 7 of 18 that have no magnetic order, and made weak magnets' moments several times too large. Its competing phases and elements may have used any of our builds. Put on one zero, their energies agreed within 0.13 meV per atom in nine of ten, but about one magnetic run in fifty ended in another state."}, "notes": ["The moments are spins alone, and a site's is that within a sphere whose radius is about 0.4 of its atom's shortest bond.", "The polarisation is averaged over about 0.1 eV."], "caution": "Some of these results are doubtful; see the notes after them.", "values": {"magnetic_order": "ferromagnetic", "kind_of_order_is_decided_in_this_method": false, "net_moment_μB_per_formula_unit": 0.18, "magnetisation_T": 0.012, "site_moments_μB": {"Rh": 0.17}, "spin_polarisation_at_fermi_level_percent": 4, "list_of_orders": [{"order": "parallel spins", "energy_meV_per_magnetic_atom": 0}, {"order": "no moments", "energy_meV_per_magnetic_atom": 1.5}]}, "structure": {"cell": {"a": 3.225, "c": 16.567}, "sites": [["Rh", "1a", 0, 0, 0], ["Pd", "2g", 0, 0, 0.1972], ["Pd", "2g", 0, 0, 0.3997], ["In", "1d", 0.5, 0.5, 0.5], ["In", "2h", 0.5, 0.5, 0.0972], ["In", "2h", 0.5, 0.5, 0.2986]], "relaxed_in": "r²SCAN", "starting_structure": "a calculated one from the Alexandria database"}, "ground_state": {"method": "r²SCAN", "program": "dft", "energy_above_hull_meV_per_atom": 13}, "notes_on_the_results": {"notes": ["By their coarse meshes of k-points, the list's energies can be several meV off.", "The magnetic order is undecided, since the lowest states are too close to rank with confidence. The values are for one of them. DFT often gives a metal weak moments that the real one lacks, so this one's may not be real.", "This is the lowest state found from seven collinear starts. The list's distances and energies, per Rh, are from rougher runs with fewer k-points, on the structure relaxed from parallel spins. With the full k-points, and relaxed only where that promised a gain, the best other state lies 2.4 meV per Rh higher."]}}